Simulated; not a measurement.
{"formula": "MgPt5Te", "space_group": "P4/mmm", "property": "band gap", "method": {"name": "HSE06, without phonons or spin–orbit coupling, but for the values that name the coupling", "program": "dft", "known_error": "In our tests HSE06 closed several narrow gaps, of up to 0.3 eV, and an optical one of 0.75 eV. A zero can also be false where the real crystal has a lower symmetry."}, "notes": ["The calculation keeps the crystal's symmetry, so it could miss a gap that needs orbitals or charges to order, or atoms to pair."], "values": {"band_gap_eV": 0.0, "band_gap_with_spin_orbit_eV": 0.0}, "structure": {"cell": {"a": 3.987, "c": 7.512}, "sites": [["Mg", "1a", 0, 0, 0], ["Pt", "1c", 0.5, 0.5, 0], ["Pt", "4i", 0, 0.5, 0.2582], ["Te", "1d", 0.5, 0.5, 0.5]], "relaxed_in": "r²SCAN", "starting_structure": "a calculated one from the Open Quantum Materials Database"}, "ground_state": {"method": "r²SCAN", "program": "dft", "energy_above_hull_meV_per_atom": 33, "band_gap_eV": 0.0, "band_gap_with_spin_orbit_eV": 0.0, "magnetic_order": "none"}, "notes_on_the_results": {"notes": ["When HSE06 is made self-consistent with spin–orbit coupling, there is still no gap."]}, "run_times": {"this_property": ["HSE06 single point with band energies (7 atoms, 128 k-points, bands at 9 k-points): 16 s on 16 vCPUs (AMD EPYC).", "HSE06 single point (7 atoms, 128 k-points): 10 s on 16 vCPUs (AMD EPYC).", "r²SCAN+SOC single point with band energies (7 atoms, 216 k-points, with a search for the band edges over many further k-points): 11 s on 16 vCPUs (AMD EPYC).", "HSE06+SOC single point with band energies (7 atoms, 128 k-points, bands at 3 k-points): 2.8 min on 16 vCPUs (AMD EPYC).", "Together these used 54 vCPU-minutes."]}}